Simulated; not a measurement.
{"formula": "LaCuSi2", "space_group": "Cmcm", "property": "electric field gradients and quadrupole couplings", "method": {"name": "r²SCAN", "program": "dft", "known_error": "In our tests on 74 crystals, 83 quadrupole couplings of various elements lay typically 10% from the measured ones, and within 25% four times in five, though small ones can be far off."}, "notes": ["The gradients are for atoms at rest. Vzz is the tensor's principal value of largest size. A coupling is the size of eQVzz/h, for the isotope's tabulated quadrupole moment Q (Stone, IAEA, INDC(NDS)-0833, 2021). A site's number counts its element's sites in the structure's order."], "caution": "Some of these results are doubtful; see the notes after them.", "structure": {"cell": {"a": 4.27, "b": 16.742, "c": 4.178}, "sites": [["La", "4c", 0, 0.1051, 0.25], ["Cu", "4c", 0, 0.751, 0.25], ["Si", "4c", 0, 0.3218, 0.25], ["Si", "4c", 0, 0.4647, 0.25]], "relaxed_in": "r²SCAN", "starting_structure": "a guess, made by putting other elements into another crystal's structure, and relaxing or resizing it with learned potentials"}, "values": {"sites": {"La": {"Vzz_1e21_V_per_m2": -0.73, "asymmetry": 0.87, "isotope": "139La", "quadrupole_coupling_size_MHz": 3.63, "highest_NQR_line_MHz": 0.715}, "Cu": {"Vzz_1e21_V_per_m2": -1.3, "asymmetry": 0.07, "Vzz_axis": "along b", "isotope": "63Cu", "quadrupole_coupling_size_MHz": 6.91, "highest_NQR_line_MHz": 3.46}, "Si1": {"Vzz_1e21_V_per_m2": 3.28, "asymmetry": 0.15}, "Si2": {"Vzz_1e21_V_per_m2": -2.97, "asymmetry": 0.86}}}, "ground_state": {"method": "r²SCAN", "program": "dft", "energy_above_hull_meV_per_atom": 3, "magnetic_order": "none"}, "notes_on_the_results": {"notes": ["By Löwdin's projections, Cu's d orbitals hold 9.69 electrons, and dxy + dx²−y² − (dxz + dyz)/2 − dz² is +0.01, with z along the axis of Vzz. These counts move charge from anions to cations, so they compare only between sites with like neighbours, and to about 0.03 electron. A positive imbalance makes Vzz more positive, but uneven p orbitals, which aren't counted, often outweigh it.", "At La, Si1 and Si2, a coarser mesh of k-points may change the gradient by up to a quarter, or by 0.04 × 10²¹ V/m² where it is small.", "Where the asymmetry is near 1, Vzz's sign and axis say little."]}, "run_times": {"this_property": ["r²SCAN single point with electric field gradients, 2 runs (8 atoms): 8 s (1,200 k-points) and 19 s (2,700 k-points) on 16 vCPUs (AMD EPYC).", "r²SCAN single point (8 atoms, 576 k-points): 28 s on 4 vCPUs (AMD EPYC).", "Together these used 9.1 vCPU-minutes."]}}